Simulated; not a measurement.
{"formula": "RbY2InS4", "space_group": "P-6m2", "property": "spin–orbit splittings at the band edges", "method": {"name": "r²SCAN with spin–orbit coupling", "program": "dft", "known_error": "In our tests on 11 semiconductors with no atom heavier than tellurium, r²SCAN's split-off energies were typically 5% under the measured ones (in Carrier and Wei, arXiv:cond-mat/0403409), while its gaps are usually too narrow, and its spin splittings have had only one test against measurement (Sakano et al., arXiv:1205.3005)."}, "notes": ["The bands, and so the gap, were made self-consistent with spin–orbit coupling, with no atom moved.", "The remaining notes are on the crystal's structure and ground state.", "The gap in r²SCAN+rVV10 is typically 20 to 30% too narrow, by our tests."], "structure": {"cell": {"a": 3.997, "c": 15.086}, "sites": [["Rb", "1a", 0, 0, 0], ["Y", "2h", "1/3", "2/3", 0.2541], ["In", "1f", "2/3", "1/3", 0.5], ["S", "2g", 0, 0, 0.3534], ["S", "2i", "2/3", "1/3", 0.1549]], "relaxed_in": "r²SCAN+rVV10", "starting_structure": "a calculated one from the Open Quantum Materials Database"}, "values": {"r²SCAN_gap_without_the_coupling_eV": 1.93, "r²SCAN_gap_with_the_coupling_eV": 1.91, "valence_top_at": "A", "conduction_bottom_at": "H", "valence_spin_splitting_meV": 0, "valence_spin_splitting_coefficient_α_eV_Å": "under 0.05", "conduction_spin_splitting_meV": 150}, "ground_state": {"method": "r²SCAN+rVV10", "program": "dft", "energy_above_hull_meV_per_atom": 34, "magnetic_order": "none"}, "notes_on_the_results": {"notes": ["Without the coupling, the conduction edge at M has three levels within 251 meV. With it, the second pair of levels there lies 169 meV higher than the first, and the third 251 meV higher. The closest fit to one threefold level has a split-off energy of 50 meV. That doesn't count as a value, since unrelated levels can fit so small an energy by chance.", "Without the coupling, the valence edge isn't a threefold level that lies clear of the other bands, so it gets no split-off energy.", "Spins at the valence edge: the band's two branches lie within 1 meV of each other. Near A they have no splitting that is linear in k, or one with a coefficient under 0.05 eV Å.", "Spins at the conduction edge: the band's two branches lie 145 meV apart, with their spins along [0 0 1]. The edge is a valley away from the k-points at which time reversal makes them meet, so it has no linear coefficient."]}, "run_times": {"this_property": ["r²SCAN single point, 2 runs (8 atoms): 17 s (72 k-points) and 19 s (300 k-points) on 4 vCPUs (Intel Xeon).", "r²SCAN single point with band energies, 2 runs (8 atoms, 72 k-points): 19 s (bands at 57 k-points) and 23 s (bands at 50 k-points) on 4 vCPUs (Intel Xeon).", "r²SCAN+SOC single point with band energies (8 atoms, 72 k-points, with a search for the band edges over many further k-points): 22 s on 16 vCPUs (Intel Xeon).", "Together these used 11 vCPU-minutes."]}}